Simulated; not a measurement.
{"material": "Sm on InAlP₂(110)", "family": "semiconductors under one contact", "design": {"semiconductor": "InAlP2", "face": "(110)", "contact": "Sm"}, "name": "Sm on InAlP₂(110)", "semiconductor": "InAlP2", "semiconductor_face": "(110)", "contact": "Sm", "contact_structure": "double hcp", "contact_space_group": "P6_3/mmc", "spin": "none, so any magnetic order is left out", "terminating_element": null, "segregated_element": null, "method": "Periodic cells of alternating semiconductor and contact, each with two interfaces and its own orientation of the contact, which takes the strain. The learned potential PET-MAD chose each cell's endings and arrangement. Our DFT code then relaxed all but the semiconductor's middle in r²SCAN (PAW, 480 eV). A barrier joins r²SCAN's Fermi level to the bulk's HSE06 band edges through the electrostatic potential in that middle, with spin–orbit coupling in the valence edge. It and the interface energy are means of the cell's two interfaces. The interface energy is against the bulk semiconductor and the strained contact, whose strain energy is the learned potential's, at the chemical potentials given, which are in the middle of any range that is left free, and against the pure element for any added atoms. That with no reservoir has each cell at the potentials that favour it least, of those that the two crystals allow with the difference between the two mixed elements held as given. A relaxation has settled once its forces are under 0.12 eV/Å and the next step promises under 0.03 eV, or once they are under 0.35 eV/Å and two steps have gained under 0.03 eV.", "check_against_measurements": {"summary": "The calculated electron barriers were compared with 84 published values, for cleanly laid metals and a few silicides on 16 semiconductors, and their difference between two semiconductors under one contact was 0.42 eV off (root mean square), or 0.38 eV without two partly finished cases. Diamond, SiC, GaN and ZnO were then set aside, as their barriers had been 0.6 to 1.2 eV off in separate checks of changing the contact, and on the other eleven it was 0.30 eV off, against 0.58 eV for predicting none, with barriers that were 0.16 eV too low on average, and nearly 0.4 eV on ZnS, ZnTe and CdTe. The difference between two contacts on one III–V crystal was worse than predicting none, and so was that between two nitrides or other such compounds on Si or Ge. On Ge, counting a later comparison, six of the seven contacts that were calculated under 0.35 eV measure 0.49 to 0.60. The ordered alloys, InAs, GaSb, AlSb, AlP, BP, BAs, BeTe, CdSe, the polar faces of CdS, compound contacts on any of these but Si and Ge, hole barriers, interface energies and the effect of changing the face are unchecked.", "properties": {"electron barrier": {"bar": "missed, with an error in a change of 0.42 eV, against a bar of 0.40 and 1.50 for predicting no change, once two partly finished cases are counted", "least_change_taken_as_resolved": "0.45 eV"}}, "failed": {"a barrier's change between two contacts on one III–V crystal": "an error in a change of 0.22 eV, against a bar of 0.40 and 0.17 for predicting no change", "a barrier's change between two nitrides or other such compounds on Si or Ge": "an error in a change of 0.36 eV, against a bar of 0.40 and 0.26 for predicting no change"}}, "known_limit": "Where our DFT code holds a lanthanide's 4f shell in the core, it uses pslibrary's PAW files with an added f projector. That projector was set by agreement with VASP, so a repeat in VASP isn't wholly independent.", "notes": ["the 4f electrons of Sm are held in the core, as for a trivalent atom", "every interface is clean and at 0 K; the search lets the outer 3 to 4 Å of each crystal mix, which for a reactive metal can take up most or all of the contact, as that may be only 11 Å thick", "the search is short and can miss the lowest arrangement, and the barriers have no image lowering or band bending", "the k-mesh is shifted to leave out the zone's centre, so states at a band's very edge aren't sampled; a negative barrier means that the Fermi level lies in the band, and its size is rough", "VASP supplied the band edges' small steps from the k-mesh to the true extrema, and the spin–orbit shift", "the learned potential was given Y in place of Sm", "the two mixed elements' chemical potentials differ as the energies of formation of InP and AlP do, or as nearly as the contact allows", "InAlP₂ is an ordered crystal, which stands for the alloy with equal parts"], "caution": "Some of these results are doubtful; see the notes after them.", "electron_barrier_eV": 0.83, "hole_barrier_eV": 1.41, "hse06_band_gap_eV": 2.23, "interface_energy_J_per_m2": -2.54, "interface_energy_with_no_reservoir_J_per_m2": -2.37, "values_are": "means over the cells", "cells_without_a_result": 0, "barrier_standard_error_eV": 0.1, "barrier_standard_error_is": "from the 0.14 eV by which such a contact's cells usually scatter", "chemical_potentials_against_the_elements_eV": {"In": -0.36, "Al": -1.1, "P": -0.36, "Sm": 0.0}, "cells": [{"contact_face": "(0001)", "contact_strains_percent": [5.9, -6.7], "area_angstrom2": 91.3, "formula": "Al24In25P55Sm39", "electron_barrier_eV": 0.83, "hole_barrier_eV": 1.4, "interface_energy_J_per_m2": -2.64, "k_mesh": [4, 2, 1], "largest_force_eV_per_angstrom": 0.06, "relaxation_settled": true, "thickest_mixed_layer_angstrom": 6.8, "contact_atoms": 39, "contact_atoms_over_3.6_angstrom_from_the_semiconductors": 5, "structure_from_the_learned_potential": {"lattice_angstrom": [[4.012, 5.692, 0.0], [-12.035, 5.692, 0.0], [4.761, -4.768, 39.036]], "species": ["Sm", "Sm", "Sm", "Sm", "Sm", "Sm", "Sm", "Sm", "P", "P", "P", "Sm", "Sm", "P", "Sm", "Sm", "Sm", "Sm", "Sm", "P", "P", "In", "Sm", "In", "P", "P", "P", "Al", "Al", "Al", "Al", "In", "In", "In", "In", "P", "P", "P", "P", "Al", "P", "Al", "P", "Al", "P", "Al", "P", "In", "In", "In", "In", "P", "P", "P", "P", "Al", "P", "Al", "P", "Al", "P", "Al", "P", "In", "In", "In", "In", "P", "P", "P", "P", "Al", "P", "Al", "P", "Al", "P", "Al", "P", "In", "In", "In", "In", "P", "P", "P", "P", "Al", "P", "Al", "P", "Al", "P", "Al", "P", "P", "P", "P", "P", "In", "In", "In", "In", "Al", "Al", "Al", "Al", "P", "P", "P", "Sm", "P", "In", "P", "P", "Sm", "Sm", "Sm", "Sm", "Sm", "P", "Sm", "P", "In", "Sm", "P", "P", "Sm", "Sm", "Sm", "Sm", "Sm", "Sm", "Sm", "In", "Sm", "Sm", "Sm", "Sm", "Sm", "Sm", "Sm", "Sm"], "cartesian_positions_angstrom": [[-2.057, 3.155, -17.079], [-10.67, 8.772, -17.428], [3.778, 5.756, -16.849], [-3.702, 6.55, -16.29], [-5.672, 3.742, -16.24], [-0.034, 6.211, -16.305], [-6.311, 8.882, -15.513], [-8.524, 6.174, -16.033], [-5.988, 6.179, -14.591], [-1.787, 1.37, -14.722], [-1.844, 7.266, -14.291], [-1.622, 4.264, -13.908], [2.189, 4.11, -14.409], [-4.946, 10.314, -13.604], [-11.333, 6.462, -13.443], [-4.091, 6.885, -12.692], [-6.259, 4.005, -12.671], [-7.815, 7.09, -12.54], [0.407, 7.122, -12.562], [-3.607, 4.231, -11.982], [-8.4, 9.832, -12.085], [0.678, 3.719, -11.749], [-5.799, 9.826, -11.066], [-10.178, 7.081, -10.455], [-1.953, 7.118, -10.36], [-5.722, 7.069, -10.311], [-2.138, 1.355, -10.166], [-7.57, 5.633, -9.991], [3.618, 5.523, -10.1], [-3.738, 5.536, -9.978], [-0.022, 5.642, -9.849], [-1.983, 8.447, -8.135], [-10.054, 8.46, -8.11], [-1.992, 2.785, -8.075], [-6.004, 8.496, -8.025], [-7.978, 4.386, -8.017], [-8.038, 10.042, -8.034], [-4.005, 4.355, -7.98], [-0.02, 4.359, -7.906], [-8.024, 5.692, -6.018], [-6.018, 6.986, -6.018], [-4.012, 5.692, -6.018], [-2.006, 6.986, -6.018], [-12.035, 5.692, -6.018], [-10.03, 6.986, -6.018], [0.0, 5.692, -6.018], [-2.006, 1.294, -6.018], [-6.018, 8.538, -4.012], [-6.018, 2.846, -4.012], [2.006, 2.846, -4.012], [-2.006, 2.846, -4.012], [-8.024, 4.398, -4.012], [-4.012, 4.398, -4.012], [-8.024, 10.09, -4.012], [0.0, 4.398, -4.012], [-8.024, 5.692, -2.006], [-6.018, 6.986, -2.006], [-4.012, 5.692, -2.006], [-2.006, 6.986, -2.006], [-12.035, 5.692, -2.006], [-10.03, 6.986, -2.006], [0.0, 5.692, -2.006], [-2.006, 1.294, -2.006], [-6.018, 8.538, 0.0], [-6.018, 2.846, 0.0], [2.006, 2.846, 0.0], [-2.006, 2.846, 0.0], [-8.024, 4.398, 0.0], [-4.012, 4.398, 0.0], [-8.024, 10.09, 0.0], [0.0, 4.398, 0.0], [-8.024, 5.692, 2.006], [-6.018, 6.986, 2.006], [-4.012, 5.692, 2.006], [-2.006, 6.986, 2.006], [-12.035, 5.692, 2.006], [-10.03, 6.986, 2.006], [0.0, 5.692, 2.006], [-2.006, 1.294, 2.006], [-6.018, 8.538, 4.012], [-6.018, 2.846, 4.012], [2.006, 2.846, 4.012], [-2.006, 2.846, 4.012], [-8.024, 4.398, 4.012], [-4.012, 4.398, 4.012], [-8.024, 10.09, 4.012], [0.0, 4.398, 4.012], [-8.024, 5.692, 6.018], [-6.018, 6.986, 6.018], [-4.012, 5.692, 6.018], [-2.006, 6.986, 6.018], [-12.035, 5.692, 6.018], [-10.03, 6.986, 6.018], [0.0, 5.692, 6.018], [-2.006, 1.294, 6.018], [-7.921, 4.24, 7.876], [-3.98, 4.374, 7.902], [-8.098, 10.085, 8.073], [-0.036, 4.439, 8.137], [-6.02, 8.543, 8.063], [-2.026, 2.801, 8.088], [-10.068, 8.429, 8.13], [-1.855, 8.36, 8.131], [-0.608, 6.47, 9.521], [-6.985, 5.037, 9.823], [3.519, 5.817, 10.011], [-4.129, 5.195, 10.069], [-5.774, 7.044, 10.132], [-2.44, 1.535, 10.335], [-10.592, 7.15, 10.421], [0.507, 4.023, 11.129], [-2.054, 5.618, 11.228], [-5.518, 3.322, 11.676], [-7.942, 4.437, 11.835], [-8.921, 10.042, 11.826], [-8.07, 7.402, 11.816], [-4.224, 7.327, 12.492], [-6.461, 10.799, 12.61], [-2.662, 3.388, 12.803], [-1.164, 6.581, 13.964], [-0.149, 3.998, 13.831], [-6.905, 4.952, 14.379], [-3.708, 5.242, 14.604], [-6.423, 8.244, 14.356], [2.539, 4.218, 14.553], [-9.226, 6.806, 14.441], [1.372, 7.294, 14.923], [0.14, 1.688, 15.223], [-1.592, 4.157, 16.52], [-4.023, 7.369, 16.258], [-6.167, 10.53, 16.37], [1.057, 6.348, 17.392], [-7.854, 7.325, 16.887], [-4.9, 3.586, 16.722], [1.502, 3.204, 17.674], [-3.843, 9.748, 18.714], [-5.55, 6.671, 19.455], [-9.4, 6.751, 19.818], [-0.651, 1.512, 19.57], [0.858, 9.415, 19.838], [-7.808, 9.665, 19.507], [0.514, 4.612, 20.443], [-1.844, 6.974, 19.176]]}, "structure_relaxed_in_r2scan": {"lattice_angstrom": [[4.012, 5.692, 0.0], [-12.035, 5.692, 0.0], [4.891, -4.71, 39.478]], "species": ["Sm", "Sm", "Sm", "Sm", "Sm", "Sm", "Sm", "Sm", "P", "P", "P", "Sm", "Sm", "P", "Sm", "Sm", "Sm", "Sm", "Sm", "P", "P", "In", "Sm", "In", "P", "P", "P", "Al", "Al", "Al", "Al", "In", "In", "In", "In", "P", "P", "P", "P", "Al", "P", "Al", "P", "Al", "P", "Al", "P", "In", "In", "In", "In", "P", "P", "P", "P", "Al", "P", "Al", "P", "Al", "P", "Al", "P", "In", "In", "In", "In", "P", "P", "P", "P", "Al", "P", "Al", "P", "Al", "P", "Al", "P", "In", "In", "In", "In", "P", "P", "P", "P", "Al", "P", "Al", "P", "Al", "P", "Al", "P", "P", "P", "P", "P", "In", "In", "In", "In", "Al", "Al", "Al", "Al", "P", "P", "P", "Sm", "P", "In", "P", "P", "Sm", "Sm", "Sm", "Sm", "Sm", "P", "Sm", "P", "In", "Sm", "P", "P", "Sm", "Sm", "Sm", "Sm", "Sm", "Sm", "Sm", "In", "Sm", "Sm", "Sm", "Sm", "Sm", "Sm", "Sm", "Sm"], "cartesian_positions_angstrom": [[-2.093, 3.273, -17.256], [-10.717, 8.793, -17.556], [3.736, 5.835, -17.093], [-3.725, 6.562, -16.447], [-5.768, 3.818, -16.314], [-0.029, 6.356, -16.523], [-6.366, 8.882, -15.596], [-8.531, 6.136, -16.139], [-5.976, 6.211, -14.619], [-1.806, 1.414, -14.869], [-1.851, 7.274, -14.399], [-1.599, 4.255, -14.044], [2.144, 4.145, -14.647], [-5.03, 10.366, -13.619], [-11.37, 6.507, -13.554], [-4.067, 6.94, -12.715], [-6.29, 4.028, -12.688], [-7.849, 7.119, -12.587], [0.407, 7.162, -12.598], [-3.572, 4.276, -12.015], [-8.535, 9.914, -12.141], [0.742, 3.737, -11.845], [-5.908, 9.854, -11.018], [-10.229, 7.138, -10.433], [-1.94, 7.12, -10.354], [-5.734, 7.048, -10.275], [-2.143, 1.387, -10.136], [-7.638, 5.699, -9.966], [3.586, 5.552, -10.089], [-3.734, 5.559, -9.987], [-0.009, 5.63, -9.892], [-1.985, 8.446, -8.151], [-10.061, 8.482, -8.085], [-2.0, 2.805, -8.057], [-5.99, 8.481, -8.028], [-7.979, 4.396, -8.025], [-8.032, 10.04, -8.048], [-4.007, 4.367, -7.989], [-0.027, 4.376, -7.918], [-8.024, 5.692, -6.018], [-6.018, 6.986, -6.018], [-4.012, 5.692, -6.018], [-2.006, 6.986, -6.018], [-12.035, 5.692, -6.018], [-10.03, 6.986, -6.018], [0.0, 5.692, -6.018], [-2.006, 1.294, -6.018], [-6.018, 8.538, -4.012], [-6.018, 2.846, -4.012], [2.006, 2.846, -4.012], [-2.006, 2.846, -4.012], [-8.024, 4.398, -4.012], [-4.012, 4.398, -4.012], [-8.024, 10.09, -4.012], [0.0, 4.398, -4.012], [-8.024, 5.692, -2.006], [-6.018, 6.986, -2.006], [-4.012, 5.692, -2.006], [-2.006, 6.986, -2.006], [-12.035, 5.692, -2.006], [-10.03, 6.986, -2.006], [0.0, 5.692, -2.006], [-2.006, 1.294, -2.006], [-6.018, 8.538, 0.0], [-6.018, 2.846, 0.0], [2.006, 2.846, 0.0], [-2.006, 2.846, 0.0], [-8.024, 4.398, 0.0], [-4.012, 4.398, 0.0], [-8.024, 10.09, 0.0], [0.0, 4.398, 0.0], [-8.024, 5.692, 2.006], [-6.018, 6.986, 2.006], [-4.012, 5.692, 2.006], [-2.006, 6.986, 2.006], [-12.035, 5.692, 2.006], [-10.03, 6.986, 2.006], [0.0, 5.692, 2.006], [-2.006, 1.294, 2.006], [-6.018, 8.538, 4.012], [-6.018, 2.846, 4.012], [2.006, 2.846, 4.012], [-2.006, 2.846, 4.012], [-8.024, 4.398, 4.012], [-4.012, 4.398, 4.012], [-8.024, 10.09, 4.012], [0.0, 4.398, 4.012], [-8.024, 5.692, 6.018], [-6.018, 6.986, 6.018], [-4.012, 5.692, 6.018], [-2.006, 6.986, 6.018], [-12.035, 5.692, 6.018], [-10.03, 6.986, 6.018], [0.0, 5.692, 6.018], [-2.006, 1.294, 6.018], [-7.925, 4.251, 7.896], [-3.991, 4.376, 7.907], [-8.098, 10.104, 8.083], [-0.044, 4.472, 8.128], [-6.024, 8.553, 8.065], [-2.027, 2.826, 8.082], [-10.07, 8.452, 8.126], [-1.869, 8.347, 8.143], [-0.603, 6.494, 9.562], [-7.022, 5.039, 9.863], [3.548, 5.812, 10.038], [-4.137, 5.199, 10.072], [-5.772, 7.021, 10.107], [-2.405, 1.528, 10.302], [-10.524, 7.122, 10.379], [0.526, 3.994, 11.11], [-2.059, 5.607, 11.232], [-5.536, 3.428, 11.736], [-7.893, 4.504, 11.933], [-8.927, 10.164, 11.936], [-8.016, 7.497, 11.86], [-4.179, 7.33, 12.488], [-6.409, 10.912, 12.712], [-2.684, 3.341, 12.891], [-1.135, 6.542, 13.977], [-0.151, 3.934, 13.829], [-6.781, 5.02, 14.52], [-3.691, 5.291, 14.722], [-6.329, 8.334, 14.459], [2.473, 4.29, 14.688], [-9.131, 6.881, 14.596], [1.329, 7.309, 15.16], [0.173, 1.696, 15.339], [-1.537, 4.199, 16.626], [-3.973, 7.418, 16.474], [-6.233, 10.654, 16.659], [1.283, 6.233, 17.68], [-7.75, 7.395, 17.062], [-4.723, 3.495, 16.804], [1.431, 3.062, 17.885], [-3.748, 9.768, 18.82], [-5.43, 6.668, 19.65], [-9.351, 6.752, 19.985], [-0.621, 1.493, 19.997], [0.935, 9.457, 20.11], [-7.821, 9.628, 19.823], [0.642, 4.633, 20.684], [-1.758, 6.99, 19.409]]}}, {"contact_face": "(0001)", "contact_strains_percent": [4.0, -4.9], "area_angstrom2": 114.2, "formula": "Al32In34P72Sm50", "electron_barrier_eV": 0.82, "hole_barrier_eV": 1.41, "interface_energy_J_per_m2": -2.45, "depth_of_the_deepest_atom_whose_bonding_differs_from_the_bulks_angstrom": 3.9, "k_mesh": [4, 2, 1], "largest_force_eV_per_angstrom": 0.115, "relaxation_settled": true, "thickest_mixed_layer_angstrom": 5.1, "contact_atoms": 50, "contact_atoms_over_3.6_angstrom_from_the_semiconductors": 11, "structure_from_the_learned_potential": {"lattice_angstrom": [[-8.024, 5.692, 0.0], [-4.012, -11.384, 0.0], [0.455, 4.614, 41.181]], "species": ["Sm", "Sm", "Sm", "Sm", "Sm", "Sm", "Sm", "Sm", "Sm", "Sm", "P", "P", "P", "P", "In", "P", "Sm", "Sm", "Sm", "Sm", "Sm", "Sm", "In", "Sm", "In", "Sm", "P", "P", "P", "In", "Sm", "Sm", "Al", "P", "P", "Al", "Sm", "P", "In", "P", "P", "P", "P", "P", "Al", "Al", "Al", "Al", "Al", "In", "In", "In", "In", "In", "P", "P", "P", "P", "P", "Al", "P", "Al", "P", "Al", "P", "Al", "P", "Al", "P", "In", "In", "In", "In", "In", "P", "P", "P", "P", "P", "Al", "P", "Al", "P", "Al", "P", "Al", "P", "Al", "P", "In", "In", "In", "In", "In", "P", "P", "P", "P", "P", "Al", "P", "Al", "P", "Al", "P", "Al", "P", "Al", "P", "In", "In", "In", "In", "In", "P", "P", "P", "P", "P", "Al", "P", "Al", "P", "Al", "P", "Al", "P", "Al", "P", "P", "P", "P", "P", "P", "In", "In", "In", "In", "In", "Al", "Al", "Al", "Al", "P", "P", "P", "P", "P", "Sm", "Sm", "P", "Al", "P", "P", "Sm", "Sm", "Sm", "Sm", "P", "Sm", "Sm", "P", "Sm", "In", "In", "In", "P", "Sm", "Sm", "In", "Sm", "Sm", "Sm", "Sm", "Sm", "Sm", "Sm", "Sm", "Sm", "Sm", "Sm", "Sm", "Sm", "Sm", "Sm", "Sm", "Sm", "Sm"], "cartesian_positions_angstrom": [[-4.379, 1.321, -19.028], [-5.296, 4.73, -18.691], [-2.652, -5.712, -19.007], [-0.442, 0.47, -18.542], [-3.152, -1.861, -18.461], [-9.511, -3.298, -19.513], [-6.886, -1.258, -18.688], [-6.028, -4.523, -19.272], [-6.091, -7.784, -17.728], [-7.725, 2.02, -17.882], [-4.636, -5.655, -17.002], [-1.088, -1.611, -16.632], [-8.959, -0.827, -16.911], [-5.278, 0.034, -16.749], [-5.148, -2.84, -16.509], [-8.178, -6.37, -16.163], [-8.177, -3.658, -16.291], [-7.014, 5.666, -15.428], [-2.456, -4.232, -15.86], [-4.848, 2.493, -15.607], [-3.21, -7.655, -15.644], [-3.099, -0.768, -14.854], [-1.739, 2.006, -14.509], [-7.267, -0.493, -14.692], [-7.889, 2.677, -14.493], [-6.084, -5.946, -14.276], [-6.335, -3.179, -14.292], [-9.804, -3.597, -14.045], [-3.265, -5.687, -13.66], [-0.346, -0.742, -12.7], [-2.35, -3.443, -12.368], [-4.126, 1.812, -12.166], [-9.848, -5.32, -12.45], [-7.936, -6.774, -12.144], [-3.929, -1.198, -12.05], [-5.916, -2.523, -12.028], [-10.2, -1.886, -11.958], [-7.684, -1.036, -11.977], [-5.298, -8.028, -11.751], [-5.98, -4.233, -10.249], [-5.914, 1.404, -10.086], [-2.124, 1.379, -10.09], [-10.109, -4.278, -10.212], [-2.047, -4.688, -10.015], [-8.001, -5.562, -10.078], [-0.09, 0.019, -10.086], [-7.857, 0.056, -9.946], [-4.201, -5.857, -9.99], [-4.062, -0.12, -9.866], [-1.956, -2.955, -8.093], [-5.976, 2.883, -8.046], [-5.997, -2.904, -8.059], [-6.113, -8.535, -8.001], [-10.016, -2.809, -8.017], [-8.037, 4.396, -8.07], [-8.027, -6.882, -8.062], [-7.962, -1.317, -8.002], [-3.96, -1.403, -7.943], [-4.075, -7.04, -7.949], [-8.024, -5.692, -6.018], [-6.018, 1.294, -6.018], [-8.024, 0.0, -6.018], [-10.03, -4.398, -6.018], [-4.012, -5.692, -6.018], [-2.006, 1.294, -6.018], [-4.012, 0.0, -6.018], [-6.018, -4.398, -6.018], [-12.035, -5.692, -6.018], [-2.006, -4.398, -6.018], [-6.018, 2.846, -4.012], [-10.03, -2.846, -4.012], [-6.018, -8.538, -4.012], [-6.018, -2.846, -4.012], [-2.006, -2.846, -4.012], [-8.024, -6.986, -4.012], [-8.024, -1.294, -4.012], [-4.012, -6.986, -4.012], [-4.012, -1.294, -4.012], [-8.024, 4.398, -4.012], [-8.024, -5.692, -2.006], [-6.018, 1.294, -2.006], [-8.024, 0.0, -2.006], [-10.03, -4.398, -2.006], [-4.012, -5.692, -2.006], [-2.006, 1.294, -2.006], [-4.012, 0.0, -2.006], [-6.018, -4.398, -2.006], [-12.035, -5.692, -2.006], [-2.006, -4.398, -2.006], [-6.018, 2.846, 0.0], [-10.03, -2.846, 0.0], [-6.018, -8.538, 0.0], [-6.018, -2.846, 0.0], [-2.006, -2.846, 0.0], [-8.024, -6.986, 0.0], [-8.024, -1.294, 0.0], [-4.012, -6.986, 0.0], [-4.012, -1.294, 0.0], [-8.024, 4.398, 0.0], [-8.024, -5.692, 2.006], [-6.018, 1.294, 2.006], [-8.024, 0.0, 2.006], [-10.03, -4.398, 2.006], [-4.012, -5.692, 2.006], [-2.006, 1.294, 2.006], [-4.012, 0.0, 2.006], [-6.018, -4.398, 2.006], [-12.035, -5.692, 2.006], [-2.006, -4.398, 2.006], [-6.018, 2.846, 4.012], [-10.03, -2.846, 4.012], [-6.018, -8.538, 4.012], [-6.018, -2.846, 4.012], [-2.006, -2.846, 4.012], [-8.024, -6.986, 4.012], [-8.024, -1.294, 4.012], [-4.012, -6.986, 4.012], [-4.012, -1.294, 4.012], [-8.024, 4.398, 4.012], [-8.024, -5.692, 6.018], [-6.018, 1.294, 6.018], [-8.024, 0.0, 6.018], [-10.03, -4.398, 6.018], [-4.012, -5.692, 6.018], [-2.006, 1.294, 6.018], [-4.012, 0.0, 6.018], [-6.018, -4.398, 6.018], [-12.035, -5.692, 6.018], [-2.006, -4.398, 6.018], [-7.926, 4.243, 7.841], [-8.117, -1.442, 7.922], [-4.018, -1.363, 7.896], [-4.025, -6.924, 8.043], [-8.025, -6.922, 8.14], [-2.001, -2.84, 7.976], [-6.035, -8.486, 8.029], [-5.862, 2.735, 8.086], [-6.052, -2.905, 8.099], [-10.172, -2.989, 8.218], [-8.174, -0.096, 9.806], [-7.977, 5.398, 9.837], [-4.111, -5.43, 9.904], [-3.797, -0.234, 9.905], [-1.937, -4.225, 10.068], [-1.918, 1.259, 10.058], [-5.908, 0.991, 10.135], [-5.906, -3.921, 10.404], [-10.363, -4.253, 10.511], [-8.09, -5.752, 10.732], [-7.717, 2.389, 11.675], [-4.422, -6.555, 11.964], [-5.495, -8.575, 11.849], [-8.614, -0.583, 12.07], [-3.238, -1.306, 11.939], [-6.028, -1.619, 12.218], [-4.112, 1.658, 12.397], [-0.165, -0.159, 12.627], [-3.097, -4.264, 12.73], [-9.488, -7.279, 12.71], [-10.426, -2.554, 12.894], [-6.496, -6.603, 13.99], [-8.959, 2.823, 14.164], [-8.282, 0.04, 14.639], [-5.52, -9.523, 14.403], [-9.664, -5.291, 14.547], [-7.185, -3.549, 14.474], [-5.489, 0.447, 14.451], [-3.07, -1.071, 14.606], [-6.423, 3.067, 15.204], [-3.115, -6.217, 15.416], [-5.174, -4.509, 16.858], [-0.094, 0.142, 16.666], [-9.318, -2.847, 16.65], [-3.786, 1.644, 16.544], [-1.864, -3.461, 16.91], [-5.897, -1.419, 16.485], [-5.005, -7.915, 17.067], [-8.299, -6.154, 17.299], [-3.799, -3.604, 20.13], [-7.095, 0.778, 18.642], [-3.477, -0.676, 18.794], [-2.366, -6.554, 19.19], [-7.059, -2.681, 19.666], [-5.202, -9.771, 19.922], [-10.052, -4.496, 19.78], [-5.868, -6.236, 19.835], [-0.023, -1.762, 19.448], [-4.462, 2.846, 19.745]]}, "structure_relaxed_in_r2scan": {"lattice_angstrom": [[-8.024, 5.692, 0.0], [-4.012, -11.384, 0.0], [0.391, 4.752, 41.666]], "species": ["Sm", "Sm", "Sm", "Sm", "Sm", "Sm", "Sm", "Sm", "Sm", "Sm", "P", "P", "P", "P", "In", "P", "Sm", "Sm", "Sm", "Sm", "Sm", "Sm", "In", "Sm", "In", "Sm", "P", "P", "P", "In", "Sm", "Sm", "Al", "P", "P", "Al", "Sm", "P", "In", "P", "P", "P", "P", "P", "Al", "Al", "Al", "Al", "Al", "In", "In", "In", "In", "In", "P", "P", "P", "P", "P", "Al", "P", "Al", "P", "Al", "P", "Al", "P", "Al", "P", "In", "In", "In", "In", "In", "P", "P", "P", "P", "P", "Al", "P", "Al", "P", "Al", "P", "Al", "P", "Al", "P", "In", "In", "In", "In", "In", "P", "P", "P", "P", "P", "Al", "P", "Al", "P", "Al", "P", "Al", "P", "Al", "P", "In", "In", "In", "In", "In", "P", "P", "P", "P", "P", "Al", "P", "Al", "P", "Al", "P", "Al", "P", "Al", "P", "P", "P", "P", "P", "P", "In", "In", "In", "In", "In", "Al", "Al", "Al", "Al", "P", "P", "P", "P", "P", "Sm", "Sm", "P", "Al", "P", "P", "Sm", "Sm", "Sm", "Sm", "P", "Sm", "Sm", "P", "Sm", "In", "In", "In", "P", "Sm", "Sm", "In", "Sm", "Sm", "Sm", "Sm", "Sm", "Sm", "Sm", "Sm", "Sm", "Sm", "Sm", "Sm", "Sm", "Sm", "Sm", "Sm", "Sm", "Sm"], "cartesian_positions_angstrom": [[-4.292, 1.436, -19.234], [-5.31, 4.813, -18.9], [-2.702, -5.723, -19.151], [-0.474, 0.59, -18.601], [-3.144, -1.674, -18.784], [-9.551, -3.304, -19.64], [-6.891, -1.194, -19.026], [-6.032, -4.508, -19.486], [-6.085, -7.721, -17.944], [-7.598, 2.055, -17.923], [-4.667, -5.572, -17.061], [-1.096, -1.539, -16.847], [-8.921, -0.758, -17.089], [-5.269, 0.042, -16.959], [-5.093, -2.795, -16.792], [-8.163, -6.329, -16.308], [-8.096, -3.607, -16.452], [-6.923, 5.625, -15.461], [-2.376, -4.143, -15.974], [-4.686, 2.466, -15.72], [-3.162, -7.616, -15.734], [-3.119, -0.76, -14.964], [-1.668, 1.983, -14.501], [-7.286, -0.479, -14.779], [-7.625, 2.598, -14.449], [-6.047, -5.924, -14.29], [-6.106, -3.109, -14.419], [-9.651, -3.538, -14.085], [-3.106, -5.634, -13.715], [-0.245, -0.769, -12.72], [-2.139, -3.397, -12.341], [-4.974, 1.748, -12.376], [-9.781, -5.292, -12.519], [-7.978, -6.878, -12.162], [-3.904, -1.159, -12.062], [-5.874, -2.495, -12.097], [-10.172, -1.873, -11.947], [-7.599, -0.938, -11.973], [-5.442, -8.015, -11.782], [-6.007, -4.238, -10.302], [-5.937, 1.329, -9.869], [-2.054, 1.409, -10.113], [-10.095, -4.371, -10.224], [-2.047, -4.719, -9.96], [-7.995, -5.626, -10.113], [-0.101, -0.024, -10.092], [-7.873, 0.005, -9.873], [-4.222, -5.839, -10.016], [-3.949, -0.058, -9.918], [-1.98, -2.938, -8.081], [-5.967, 2.951, -7.979], [-5.984, -2.912, -8.094], [-6.074, -8.558, -8.022], [-10.043, -2.841, -8.052], [-8.052, 4.399, -8.05], [-7.987, -6.881, -8.058], [-7.986, -1.37, -7.958], [-3.967, -1.373, -7.976], [-4.071, -7.025, -7.964], [-8.024, -5.692, -6.018], [-6.018, 1.294, -6.018], [-8.024, 0.0, -6.018], [-10.03, -4.398, -6.018], [-4.012, -5.692, -6.018], [-2.006, 1.294, -6.018], [-4.012, 0.0, -6.018], [-6.018, -4.398, -6.018], [-12.035, -5.692, -6.018], [-2.006, -4.398, -6.018], [-6.018, 2.846, -4.012], [-10.03, -2.846, -4.012], [-6.018, -8.538, -4.012], [-6.018, -2.846, -4.012], [-2.006, -2.846, -4.012], [-8.024, -6.986, -4.012], [-8.024, -1.294, -4.012], [-4.012, -6.986, -4.012], [-4.012, -1.294, -4.012], [-8.024, 4.398, -4.012], [-8.024, -5.692, -2.006], [-6.018, 1.294, -2.006], [-8.024, 0.0, -2.006], [-10.03, -4.398, -2.006], [-4.012, -5.692, -2.006], [-2.006, 1.294, -2.006], [-4.012, 0.0, -2.006], [-6.018, -4.398, -2.006], [-12.035, -5.692, -2.006], [-2.006, -4.398, -2.006], [-6.018, 2.846, 0.0], [-10.03, -2.846, 0.0], [-6.018, -8.538, 0.0], [-6.018, -2.846, 0.0], [-2.006, -2.846, 0.0], [-8.024, -6.986, 0.0], [-8.024, -1.294, 0.0], [-4.012, -6.986, 0.0], [-4.012, -1.294, 0.0], [-8.024, 4.398, 0.0], [-8.024, -5.692, 2.006], [-6.018, 1.294, 2.006], [-8.024, 0.0, 2.006], [-10.03, -4.398, 2.006], [-4.012, -5.692, 2.006], [-2.006, 1.294, 2.006], [-4.012, 0.0, 2.006], [-6.018, -4.398, 2.006], [-12.035, -5.692, 2.006], [-2.006, -4.398, 2.006], [-6.018, 2.846, 4.012], [-10.03, -2.846, 4.012], [-6.018, -8.538, 4.012], [-6.018, -2.846, 4.012], [-2.006, -2.846, 4.012], [-8.024, -6.986, 4.012], [-8.024, -1.294, 4.012], [-4.012, -6.986, 4.012], [-4.012, -1.294, 4.012], [-8.024, 4.398, 4.012], [-8.024, -5.692, 6.018], [-6.018, 1.294, 6.018], [-8.024, 0.0, 6.018], [-10.03, -4.398, 6.018], [-4.012, -5.692, 6.018], [-2.006, 1.294, 6.018], [-4.012, 0.0, 6.018], [-6.018, -4.398, 6.018], [-12.035, -5.692, 6.018], [-2.006, -4.398, 6.018], [-7.935, 4.258, 7.854], [-8.08, -1.41, 7.941], [-3.994, -1.333, 7.917], [-4.017, -6.953, 8.019], [-8.016, -6.942, 8.109], [-2.003, -2.836, 7.978], [-6.021, -8.515, 8.054], [-5.879, 2.732, 8.104], [-6.015, -2.874, 8.086], [-10.113, -2.962, 8.188], [-8.114, -0.082, 9.848], [-7.929, 5.412, 9.853], [-4.087, -5.469, 9.867], [-3.788, -0.241, 9.952], [-1.935, -4.27, 10.027], [-1.929, 1.266, 10.113], [-5.884, 1.006, 10.152], [-5.798, -3.898, 10.379], [-10.288, -4.279, 10.404], [-7.968, -5.794, 10.735], [-7.722, 2.412, 11.74], [-4.584, -6.574, 11.921], [-5.366, -8.722, 11.96], [-8.639, -0.453, 12.132], [-3.234, -1.27, 12.016], [-6.093, -1.674, 12.33], [-4.128, 1.591, 12.513], [-0.29, -0.247, 12.692], [-3.1, -4.248, 12.711], [-9.444, -7.253, 12.853], [-10.378, -2.577, 12.795], [-6.61, -6.509, 14.077], [-8.926, 2.846, 14.334], [-8.377, 0.036, 14.819], [-5.411, -9.46, 14.566], [-9.805, -5.26, 14.629], [-7.346, -3.436, 14.588], [-5.502, 0.382, 14.621], [-3.148, -1.148, 14.808], [-6.363, 3.012, 15.434], [-3.317, -6.339, 15.307], [-5.133, -4.369, 16.788], [-0.118, 0.107, 16.929], [-9.476, -2.859, 16.813], [-3.672, 1.676, 16.688], [-1.915, -3.461, 17.121], [-6.008, -1.303, 16.836], [-5.149, -7.809, 17.292], [-8.18, -6.006, 17.409], [-3.735, -3.432, 20.295], [-7.172, 0.993, 18.868], [-3.494, -0.512, 19.032], [-2.412, -6.593, 19.455], [-7.044, -2.53, 19.984], [-5.152, -9.571, 20.194], [-10.02, -4.598, 19.985], [-5.825, -5.985, 20.019], [-0.391, -1.682, 19.748], [-4.567, 3.09, 19.857]]}}], "notes_on_the_results": {"notes": ["in cells 1 and 2 the two interfaces together are rich in the semiconductor's anions, as the search could choose among a face's endings and add atoms; a real contact with fewer to draw on could have another barrier", "in all of its cells the two crystals have mixed, so the interface isn't abrupt: the barrier there is that of the mixed layer found, and not of the contact's own crystal and face, and the interface energy includes the heat of that reaction, as far as this thin cell and short search let it go", "the search could add or remove atoms at the chemical potentials given, as if from a reservoir, and the interface energy includes what that gained; had the two crystals been their only source, with pure elements left over or the alloy's proportions shifted, the same cells would give −2.37 J/m², or less if those elements reacted in turn", "in cell 1 the thin contact has sheared, changed its structure or lost its order, as most atoms in its middle have left its crystal's sites, and the interface energy includes what that gained"]}, "run_times": ["structure search with the learned potential PET-MAD, 3 runs (143 to 188 atoms): 758 to 1,016 s each on 16 vCPUs (AMD EPYC).", "r²SCAN relaxation in our DFT code, 2 runs (143 to 188 atoms): 424 to 950 s each on 16 vCPUs (Intel Xeon).", "r²SCAN single point in our DFT code (143 atoms): 571 s on 16 vCPUs (Intel Xeon).", "r²SCAN single point in our DFT code (188 atoms): 101 s on 60 vCPUs (Intel Xeon)."]}